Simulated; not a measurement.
{"formula": "ZrRhGa", "space_group": "P-62m", "property": "Raman spectrum", "method": {"name": "harmonic modes at Γ, from force constants by perturbation theory in r²SCAN", "program": "The DFT code, with our own scripts for the modes and their symmetries", "known_error": "In our tests on 8 metals, half of 23 measured Raman lines were met within 2.1%, but three were 13 to 15% off."}, "notes": ["The lines' areas aren't calculated.", "The k-points can move a metal's low modes far: in our tests a denser mesh raised one by half in one metal, and made a large imaginary one real in another."], "caution": "Some of these results are doubtful; see the notes after them.", "values": {"lines_allowed_by_symmetry": 10, "strongest_line_cm-1": null, "strongest_line_percent_of_area": null, "strongest_line_efficiency_1e-9_per_cm_per_sr": null, "total_efficiency_1e-9_per_cm_per_sr": null, "lines": [{"frequency_cm-1": 103, "symmetry": "E′", "kinetic_energy_and_motion": "Rh 56%, Ga 33%"}, {"frequency_cm-1": 114, "symmetry": "A1′", "kinetic_energy_and_motion": "Zr 71%, Ga 29%"}, {"frequency_cm-1": 137, "symmetry": "E″", "kinetic_energy_and_motion": "Zr 73%, Ga 27%"}, {"frequency_cm-1": 143, "symmetry": "E′", "kinetic_energy_and_motion": "Zr 76%"}, {"frequency_cm-1": 154, "symmetry": "E′", "kinetic_energy_and_motion": "Rh 81%, Zr 19%"}, {"frequency_cm-1": 163, "symmetry": "E″", "kinetic_energy_and_motion": "Ga 73%, Zr 27%"}, {"frequency_cm-1": 173, "symmetry": "E′", "kinetic_energy_and_motion": "Rh 65%, Zr 34%"}, {"frequency_cm-1": 197, "symmetry": "E′", "kinetic_energy_and_motion": "Ga 60%, Zr 20%, Rh 20%"}, {"frequency_cm-1": 212, "symmetry": "E′", "kinetic_energy_and_motion": "Ga 68%, Rh 28%"}, {"frequency_cm-1": 222, "symmetry": "A1′", "kinetic_energy_and_motion": "Ga 71%, Zr 29%"}], "optical_modes_by_where_symmetry_allows_them": {"Raman": "2A1′ + 2E″", "infrared": "3A2″", "Raman and infrared": "6E′", "neither Raman nor infrared": "A1″ + 2A2′"}}, "structure": {"cell": {"a": 7.169, "c": 3.423}, "sites": [["Zr", "3f", 0.3995, 0, 0], ["Rh", "1a", 0, 0, 0], ["Rh", "2d", "1/3", "2/3", 0.5], ["Ga", "3g", 0.7331, 0, 0.5]], "relaxed_in": "r²SCAN", "starting_structure": "a calculated one from the Materials Project"}, "ground_state": {"method": "r²SCAN", "program": "dft", "energy_above_hull_meV_per_atom": 0, "magnetic_order": "none"}, "notes_on_the_results": {"notes": ["In r²SCAN the crystal has no gap, so any laser would be in resonance.", "Its harmonic spectrum, by frozen waves, has a mode of 97i cm⁻¹ at L, so the crystal may distort at 0 K, and all of this is for the undistorted structure."]}, "run_times": {"this_property": ["r²SCAN DFPT Γ-point phonons with their ground state (9 atoms, 735 k-points): 17 min on 16 vCPUs (AMD EPYC)."]}}